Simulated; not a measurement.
{"formula": "YSc3Ir4", "space_group": "P4/mmm", "property": "Mössbauer parameters", "of": {"nucleus": "193Ir"}, "method": {"name": "r²SCAN", "program": "dft", "known_error": "These runs use's own PAW data, which differ from the ground state's."}, "notes": ["Spin–orbit coupling is left out, which can move the gradients at and beside Ir. In our tests it moved some heavy elements' by next to nothing, and Bi's in Bi₂Se₃ by over half."], "structure": {"cell": {"a": 4.559, "c": 6.703}, "sites": [["Y", "1a", 0, 0, 0], ["Sc", "1b", 0, 0, 0.5], ["Sc", "1c", 0.5, 0.5, 0], ["Sc", "1d", 0.5, 0.5, 0.5], ["Ir", "4i", 0, 0.5, 0.2611]], "relaxed_in": "r²SCAN", "starting_structure": "a calculated one from the Alexandria database"}, "values": {"sites": {"Ir": {"isomer_shift_mm_per_s": 1.17, "quadrupole_splitting_mm_per_s": 1.3, "Vzz_1e21_V_per_m2": 7.99, "asymmetry": 0.6, "Vzz_axis": "along c"}}}, "ground_state": {"method": "r²SCAN", "program": "dft", "energy_above_hull_meV_per_atom": 39, "magnetic_order": "none"}, "notes_on_the_results": {"notes": ["The parameters are for atoms at rest. Velocities are for the γ ray of 73 keV. The splitting has the sign of eQVzz, for the ground level's tabulated quadrupole moment Q of +751 mb (Stone, IAEA, INDC(NDS)-0833, 2021).", "By Löwdin's projections in the DFT code, Ir's d orbitals hold 8.13 electrons, and dxy + dx²−y² − (dxz + dyz)/2 − dz² is −0.05, with z along the axis of Vzz. These counts move charge from anions to cations, so they compare only between sites with like neighbours, and to about 0.03 electron. A positive imbalance makes Vzz more positive, but uneven p orbitals, which aren't counted, often outweigh it.", "The isomer shift is against Ir metal, from the density at the nucleus by a straight line that is fitted to the measured shifts of 7 sites. So few sites make the known error itself unsure, and five of them are complex ions, which we calculated in salts of our own choice."]}, "run_times": {"this_property": ["r²SCAN single point with electric field gradients (8 atoms, 2,916 k-points): 2.0 min on 4 vCPUs (Intel Xeon).", "r²SCAN single point with electric field gradients on a coarser k-mesh as a check (8 atoms, 1,372 k-points): 58 s on 4 vCPUs (Intel Xeon).", "r²SCAN single point (8 atoms, 640 k-points): 19 s on 4 vCPUs (AMD EPYC).", "Together these used 13 vCPU-minutes."]}}